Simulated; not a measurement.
{"formula": "Y2RuSnC", "space_group": "P4/mmm", "property": "Bader charges", "method": {"name": "r²SCAN, with Bader's analysis of the density", "program": "our DFT code", "known_error": "In our tests on over 100 crystals, our DFT code's and VASP's mean charges of an element differed by 0.01 e in the median, and by about 0.3 e at most, in perchlorates, where our DFT code's match a calculation with all the electrons."}, "notes": ["A Bader charge is not an oxidation state: in a salt it's usually smaller, and in an alloy it also counts how the atoms share the space.", "Our own script averages the atoms' charges, and gives any maximum of the density on a bond between two like atoms of a non-metal or metalloid to those atoms.", "Electrons between the atoms, as in an electride, count as an atom's unless the density has a maximum there.", "The values leave out spin–orbit coupling."], "structure": {"cell": {"a": 4.987, "c": 3.975}, "sites": [["Y", "2e", 0, 0.5, 0.5], ["Ru", "1a", 0, 0, 0], ["Sn", "1c", 0.5, 0.5, 0], ["C", "1b", 0, 0, 0.5]], "relaxed_in": "r²SCAN", "starting_structure": "a calculated one from the Alexandria database"}, "values": {"mean_charges_e": {"Y": 1.68, "Ru": -0.43, "Sn": -1.33, "C": -1.61}, "mean_basin_volumes_Å3": {"Y": 15.2, "Ru": 22.4, "Sn": 32.9, "C": 13.1}}, "ground_state": {"method": "r²SCAN", "program": "our DFT code", "energy_above_hull_meV_per_atom": 63, "magnetic_order": "none"}, "run_times": {"this_property": ["Our DFT code, r²SCAN single point with Bader charges (5 atoms, 882 k-points): 15 s on 4 vCPUs (AMD EPYC)."]}}